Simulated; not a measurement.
{"formula": "TaPt8Ga2", "space_group": "C2/m", "property": "Bader charges", "method": {"name": "r²SCAN, with Bader's analysis of the density", "program": "our DFT code", "known_error": "In our tests on over 100 crystals, our DFT code's and VASP's mean charges of an element differed by 0.01 e in the median, and by about 0.3 e at most, in perchlorates, where our DFT code's match a calculation with all the electrons."}, "notes": ["Sites are numbered by element in the order of the structure's list, and are given only where an element's atoms differ by 0.05 e or more.", "A Bader charge is not an oxidation state: in a salt it's usually smaller, and in an alloy it also counts how the atoms share the space.", "Our own script averages the atoms' charges, and gives any maximum of the density on a bond between two like atoms of a non-metal or metalloid to those atoms.", "Electrons between the atoms, as in an electride, count as an atom's unless the density has a maximum there.", "The values leave out spin–orbit coupling."], "values": {"mean_charges_e": {"Ta": 1.88, "Pt": -0.47, "Ga": 0.93}, "charges_of_unlike_sites_e": {"Pt1": -0.53, "Pt2": -0.44, "Pt3": -0.5, "Pt4": -0.4}, "mean_basin_volumes_Å3": {"Ta": 11.6, "Pt": 17.1, "Ga": 10.2}}, "structure": {"cell": {"a": 14.097, "b": 4.023, "c": 6.376, "beta": 111.24}, "sites": [["Ta", "2a", 0, 0, 0], ["Pt", "4i", 0.1082, 0, 0.457], ["Pt", "4i", 0.1787, 0, 0.9329], ["Pt", "4i", 0.3555, 0, 0.802], ["Pt", "4i", 0.4605, 0, 0.2715], ["Ga", "4i", 0.2881, 0, 0.3473]], "relaxed_in": "r²SCAN", "starting_structure": "a calculated one from the Alexandria database"}, "ground_state": {"method": "r²SCAN", "program": "our DFT code", "energy_above_hull_meV_per_atom": 75, "magnetic_order": "none"}, "run_times": {"this_property": ["Our DFT code, r²SCAN single point with Bader charges (11 atoms, 540 k-points): 28 s on 16 vCPUs (Intel Xeon)."]}}